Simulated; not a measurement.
{"formula": "Sr2PdCuAs2", "space_group": "P-6m2", "property": "relaxed structure and formation energy", "method": {"name": "r²SCAN", "program": "dft", "known_error": "On compounds other than oxides and halides in our tests, it missed measured formation enthalpies by 0.06 eV per atom and volumes by 1.6% on average. Its competing phases and elements may have used any of our builds. Put on one zero, their energies agreed within 0.13 meV per atom in nine of ten, but about one magnetic run in fifty ended in another state."}, "notes": ["A learned potential took the relaxation's first steps, and DFT finished it. No distortion of lower symmetry was looked for, except any that an order of spins or orbitals brings, so the crystal may be unstable against one.", "The hull is built from a list of measured and predicted phases of these elements, in the same method. Most of those were relaxed by a learned potential and then loosely by DFT, which in a few left the potential's cell as it was.", "In our tests the cohesive energies of 22 transition metals missed by 0.4 eV per atom on average, and a compound carries its elements' errors in proportion.", "The states at the Fermi level are averaged over about 0.1 eV.", "A label such as As1 counts that element's sites, in the structure's order.", "The formation energy is relative to fcc Sr (ferromagnetic in r²SCAN, unlike the real metal; the moments lower that metal by about 8 meV per Sr atom), fcc Pd (ferromagnetic in r²SCAN, unlike the real metal; the moments lower that metal by about 10 meV per Pd atom), fcc Cu and black As (not its usual form).", "Our list of phases has no other structure of this formula, so none was compared."], "values": {"formation_energy_eV_per_atom": -1.018, "energy_above_hull_meV_per_atom": 0, "cohesive_energy_eV_per_atom": 3.91, "band_gap_eV": 0.0, "states_at_fermi_level_per_eV_per_atom": 0.21, "unenhanced_sommerfeld_coefficient_mJ_per_K2_per_mol_of_atoms": 0.5, "density_g_per_cm3": 5.94, "volume_Å3_per_atom": 23.08, "magnetic_order": "none", "dimensions_of_bonding": 3, "is_polar": false, "nearest_neighbours_Å": {"Cu–As": 2.46, "Pd–As": 2.46, "Sr–Pd": 3.29}, "neighbours": {"Sr": "3 Pd at 3.29 Å, 6 As (3 at 3.29 and 3 at 3.31 Å) and 3 Cu at 3.31 Å [SrAs₆ octahedron, angles 80 to 100°]", "Pd": "3 As at 2.46 Å and 6 Sr at 3.29 Å [PdAs₃ trigonal plane]", "Cu": "3 As at 2.46 Å and 6 Sr at 3.31 Å [CuAs₃ trigonal plane]", "As1": "3 Cu at 2.46 Å and 6 Sr at 3.31 Å", "As2": "3 Pd at 2.46 Å and 6 Sr at 3.29 Å"}, "lowest_mixture_of_other_formulas": [{"formula": "SrCuAs", "space_group": "P6_3/mmc", "share_of_atoms": 0.5, "formation_energy_eV_per_atom": -0.944, "structure_is_from": "the Materials Project"}, {"formula": "SrPdAs", "space_group": "I4_1md", "share_of_atoms": 0.5, "formation_energy_eV_per_atom": -1.082, "structure_is_from": "OQMD"}], "energy_above_that_mixture_meV_per_atom": -6}, "structure": {"cell": {"a": 4.262, "c": 8.802}, "sites": [["Sr", "2g", 0, 0, 0.249], ["Pd", "1c", "1/3", "2/3", 0], ["Cu", "1f", "2/3", "1/3", 0.5], ["As", "1d", "1/3", "2/3", 0.5], ["As", "1e", "2/3", "1/3", 0]], "relaxed_in": "r²SCAN", "before_relaxation": {"source": "a calculated one from the Open Quantum Materials Database", "space_group": "P-6m2", "cell": {"a": 4.29, "c": 8.842}, "sites": [["Sr", "2g", 0, 0, 0.2493], ["Pd", "1c", "1/3", "2/3", 0], ["Cu", "1f", "2/3", "1/3", 0.5], ["As", "1d", "1/3", "2/3", 0.5], ["As", "1e", "2/3", "1/3", 0]]}}, "notes_on_the_results": {"notes": ["Through its 6 As, Sr shares faces with 2 Sr, edges with 6 Sr, 3 Pd and 3 Cu, and corners with 12 Sr (Sr–As–Sr 136°), 3 Pd and 3 Cu. Through its 3 As, Pd shares edges with 6 Sr, and corners with 6 Sr and 6 Pd (Pd–As–Pd 120°). Through its 3 As, Cu shares edges with 6 Sr, and corners with 6 Sr and 6 Cu (Cu–As–Cu 120°).", "No lower state came from starting with parallel spins."]}, "run_times": {"relaxation_and_ground_state": ["The learned potential PET-MAD, first guess at the structure, which DFT may not use (6 atoms): 15 s on 4 vCPUs (AMD EPYC).", "r²SCAN single point, 5 runs (6 atoms): from 15 s (256 k-points, light settings) to 25 s (864 k-points) on 4 vCPUs (Intel Xeon), summing to 1.7 min.", "r²SCAN relaxation (6 atoms, 405 k-points, 6 steps): 25 s on 4 vCPUs (Intel Xeon).", "r²SCAN relaxation (6 atoms, 864 k-points, 5 steps): 16 s on 16 vCPUs (Intel Xeon).", "r²SCAN single point with band energies (6 atoms, 405 k-points, bands at 158 k-points): 45 s on 4 vCPUs (Intel Xeon).", "Together these used 17 vCPU-minutes."]}}